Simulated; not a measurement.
{"formula": "Sr2Ca2Bi2Se", "space_group": "I4/mmm", "property": "relaxed structure and formation energy", "method": {"name": "r²SCAN+rVV10", "program": "dft"}, "notes": ["A learned potential took the relaxation's first steps, and DFT finished it. No distortion of lower symmetry was looked for, except any that an order of spins or orbitals brings, so the crystal may be unstable against one.", "The values with spin–orbit coupling rest on a further run, with no atom moved. All the others leave it out. In our tests on four compounds of Pb, formation energies lay 0.12 eV per atom below measured enthalpies on average without the coupling, and 0.03 below with it.", "The hull is built from a list of measured and predicted phases of these elements, in the same method. Most of those were relaxed by a learned potential and then loosely by DFT, which in a few left the potential's cell as it was.", "Without spin–orbit coupling, which lowers free atoms of Tl, Pb, Bi and Po, the cohesive energy is too high.", "Our list of phases has no other structure of this formula, so none was compared.", "Its two gaps alone don't show whether spin–orbit coupling has inverted the bands.", "Without spin–orbit coupling, the gap in r²SCAN+rVV10 of a compound of Pb, Bi or Po can be far wider than the real one, as it is in PbTe and Bi₂Te₃.", "With spin–orbit coupling a gap in r²SCAN+rVV10 is usually too narrow, unless the bands are inverted, so it needn't be nearer the real one than the gap without."], "values": {"formation_energy_eV_per_atom": -1.383, "energy_above_hull_meV_per_atom": 77, "cohesive_energy_eV_per_atom": 3.68, "band_gap_eV": 0.96, "gap_is_direct": true, "least_direct_gap_eV": 0.96, "density_g_per_cm3": 5.05, "volume_Å3_per_atom": 35.34, "magnetic_order": "none", "formation_energy_with_spin_orbit_eV_per_atom": -1.362, "band_gap_with_spin_orbit_eV": 0.54, "least_direct_gap_with_spin_orbit_eV": 0.54, "dimensions_of_bonding": 3, "is_polar": false, "nearest_neighbours_Å": {"Ca–Se": 2.66, "Sr–Se": 3.09, "Sr–Bi": 3.36}, "neighbours": {"Sr": "1 Se at 3.09 Å and 5 Bi (1 at 3.36 and 4 at 3.85 Å)", "Ca": "2 Se at 2.66 Å (180° apart) and 4 Bi at 3.50 Å", "Bi": "5 Sr (1 at 3.36 and 4 at 3.85 Å) and 4 Ca at 3.50 Å", "Se": "4 Ca at 2.66 Å and 2 Sr at 3.09 Å [SeCa₄Sr₂ octahedron]"}, "shortest_distances_of_other_pairs_Å": {"Ca–Ca": 3.77}, "lowest_mixture_of_other_formulas": [{"formula": "SrCa2Bi2", "space_group": "P-3m1", "share_of_atoms": 0.714, "formation_energy_eV_per_atom": -1.088, "structure_is_by_analogy": true}, {"formula": "SrSe", "space_group": "Fm-3m", "share_of_atoms": 0.286, "formation_energy_eV_per_atom": -2.388, "structure_is_from": "the Materials Project"}], "energy_above_that_mixture_meV_per_atom": 77}, "structure": {"cell": {"a": 5.328, "c": 17.425}, "sites": [["Sr", "4e", 0, 0, 0.1771], ["Ca", "4c", 0, 0.5, 0], ["Bi", "4e", 0, 0, 0.3696], ["Se", "2a", 0, 0, 0]], "relaxed_in": "r²SCAN+rVV10", "before_relaxation": {"source": "a calculated one from the Alexandria database", "space_group": "I4/mmm", "cell": {"a": 5.389, "c": 17.582}, "sites": [["Sr", "4e", 0, 0, 0.1772], ["Ca", "4c", 0, 0.5, 0], ["Bi", "4e", 0, 0, 0.3697], ["Se", "2a", 0, 0, 0]]}}, "notes_on_the_results": {"notes": ["The formation energy is relative to fcc Sr (ferromagnetic in r²SCAN+rVV10, unlike the real metal; the moments lower that metal by about 8 meV per Sr atom), fcc Ca, rhombohedral Bi and trigonal Se.", "No moments survive from a start with parallel spins.", "The band gap is direct, at Γ."], "on_the_method": {"known_error": "On compounds with a large volume per atom in our tests, it missed measured formation enthalpies by 0.06 eV per atom and volumes by 1.7% on average. Its competing phases and elements may have used any of our builds. Put on one zero, their energies agreed within 0.13 meV per atom in nine of ten, but about one magnetic run in fifty ended in another state."}}, "run_times": {"relaxation_and_ground_state": ["The learned potential PET-MAD, first guess at the structure, which DFT may not use (7 atoms): 9 s on 4 vCPUs (Intel Xeon).", "r²SCAN+rVV10 single point, 2 runs (7 atoms): 5 s (36 k-points, spin-polarised) and 5 s (75 k-points) on 4 vCPUs (AMD EPYC).", "r²SCAN+rVV10 relaxation (7 atoms, 72 k-points, 6 steps): 21 s on 4 vCPUs (Intel Xeon).", "r²SCAN+rVV10 relaxation (7 atoms, 147 k-points, 2 steps): 4 s on 16 vCPUs (AMD EPYC).", "r²SCAN+rVV10 single point with band energies, 2 runs (7 atoms, 100 k-points): 6 s (bands at 6 k-points) and 24 s (bands at 60 k-points) on 4 vCPUs.", "r²SCAN+rVV10+SOC single point with band energies, 2 runs (7 atoms, 75 k-points): 6 s (with a search for the band edges over many further k-points) and 7 s (bands at 8 k-points) on 16 vCPUs (AMD EPYC).", "Together these used 9.2 vCPU-minutes."]}}